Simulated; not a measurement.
{"formula": "AuSb", "space_group": "Fm-3m", "property": "Mössbauer parameters", "of": {"nucleus": "121Sb"}, "method": {"name": "r²SCAN", "program": "dft", "known_error": "In our tests its isomer shifts missed 16 measured ones by 0.5 mm/s on average, and its quadrupole couplings missed 83 measured ones of various elements, three of them Sb's, by 10% in the median."}, "notes": ["The parameters are for atoms at rest. Velocities are for the γ ray of 37.13 keV.", "The isomer shift is against InSb, from the density at the nucleus by a straight line that is fitted to the measured shifts of 16 sites. In our tests that line put InSb itself at +0.47 mm/s, and not at zero. How well it ranks similar crystals hasn't been tested.", "The values leave out spin–orbit coupling."], "values": {"sites": {"Sb": {"isomer_shift_mm_per_s": -2.02, "quadrupole_coupling_mm_per_s": 0}}}, "structure": {"cell": {"a": 5.7}, "sites": [["Au", "4a", 0, 0, 0], ["Sb", "4b", 0.5, 0.5, 0.5]], "relaxed_in": "r²SCAN", "starting_structure": "a calculated one from the Alexandria database"}, "ground_state": {"method": "r²SCAN", "program": "dft", "energy_above_hull_meV_per_atom": 27, "magnetic_order": "none"}, "notes_on_the_results": {"notes": ["By Löwdin's projections, Sb's valence shell holds 1.86 s and 3.41 p electrons. These counts move charge from anions to cations, so they compare only between sites with like neighbours, and to about 0.03 electron. In a few test crystals an s electron was worth about −19 mm/s of shift, and a p electron +1.", "The remaining notes are on the crystal's structure and ground state.", "The crystal's relaxation began in space group P2_1/m with 4 atoms in the primitive cell, and ended within 0.03 Å of the higher symmetry of space group Fm-3m."]}, "run_times": {"this_property": ["r²SCAN single point with electric field gradients, 2 runs (2 atoms): 5 s (20×20×20 k-mesh) and 11 s (28×28×28 k-mesh) on 4 vCPUs (AMD EPYC).", "r²SCAN single point (2 atoms, 17×17×17 k-mesh): 5 s on 4 vCPUs (AMD EPYC).", "Together these used 84 vCPU-seconds."]}}